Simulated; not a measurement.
{"material": "amorphous SiO₂/largely crystalline HfO₂ with an oxide layer of 75% Nb and 25% Ba", "family": "dipole layers between amorphous silica and largely crystalline hafnia", "design": {"dopant": "Nb", "codopant": "Ba", "share": 25}, "added_cations_1e14_per_cm2": {"Ba": 1.81, "Nb": 5.44}, "method": "Learned potentials made this structure. NEP89 quenched the two films, and PET-MAD relaxed them, and then, with every mass set to 25 u, melted the middle of the stack at 5000 K, held it at 3200 K for 4.5 ps, cooled it to 1400 K in 9 ps and then to 100 K, and relaxed it. r²SCAN at 500 eV (PAW, Γ point, dipole correction) then relaxed it for up to 12 steps, towards 0.12 eV/Å. Atoms tagged 0 stayed where the potentials put them, and those tagged 2 moved as one body. The undoped stacks' and crystalline oxides' values were calculated beforehand in the DFT code, with the same PAW files. A threshold shift is the vacuum step of a blank, which is the same stack with a layer of HfO₂, less this stack's.", "check_against_measurements": "This method missed its check: for six elements, differences between mean shifts were 0.32 V off, where 0.25 was allowed and predicting no change gives 0.44. That supports a large change's direction, and not its size. The other quantities are unchecked. No measured shift was compared for Ba. No measured shift was compared for Nb.", "limits": "There is no silicon channel, gate metal or fixed charge, and the layer was put at the interface by hand. The potentials have no explicit long-range electrostatics. PET-MAD's energies favour large dipoles more than r²SCAN's do, so it probably exaggerates differences between layers. The slab's free faces can set its gap. The melt's height is fixed by an assumed volume for each oxide, which the added thickness mostly repeats.", "note": "This is one small glass. Its step scatters from glass to glass by 0.6 to 1.2 V, depending on the layer, so only the mean of many is a prediction. A state's shares are as the DFT code divides it among the atoms, and another division would give other shares.", "zero_of_the_shifts": "The blank only adds HfO₂ to HfO₂, which should shift nothing, yet its vacuum step lies 0.26 ± 0.05 V from that of the stack with no layer, for an unknown cause. So the zero of these shifts is unsure by about that much, and those from the blank were mostly more negative than the measured ones.", "threshold_shift_of_all_cells_V": {"mean": -0.672, "standard_error": 0.066, "cells": 127, "mean_from_the_stack_with_no_layer": -0.406}, "r2SCAN": {"vacuum_step_hafnia_less_silica_eV": 0.237, "slab_gap_eV": 3.33, "highest_filled_state_shares": {"Si": 0.0, "O": 0.95, "Hf": 0.05, "Ba": 0.0, "Nb": 0.0}, "lowest_empty_state_shares": {"Si": 0.42, "O": 0.57, "Hf": 0.0, "Ba": 0.0, "Nb": 0.0}, "threshold_shift_V": -2.015, "largest_force_left_eV_per_angstrom": 0.081, "dopants": {"Ba": {"effective_coordination_number": 6.52, "oxygen_bond_angstrom": 2.807, "share_of_its_oxygens_on_Si": 0.27, "share_of_its_oxygens_on_Hf": 0.4}, "Nb": {"effective_coordination_number": 4.55, "oxygen_bond_angstrom": 1.925, "share_of_its_oxygens_on_Si": 0.25, "share_of_its_oxygens_on_Hf": 0.42}}, "Si_O_Si_bridges": 44, "oxygens_on_one_Si": 7, "O_O_bonds": 0}, "structure_from_the_learned_potentials": {"cell_angstrom": [10.5, 10.5, 30.0], "elements": "Si O O Si O O O O O O O O O O Si O O O O Si O Si O Si O O O Si O O Si O Si Si O O O O O Si O O Si Si Si Si Si O O O O O O Si Si O O O Si Si Si Si O O O O O O Si Si O O O O O Hf O O Hf Hf O O O Hf Hf O Hf O Hf O O Hf O O O O O O O O O O Hf Hf O Hf O Hf Hf Hf O O Hf O O O O O O O O Hf O O O O O O Hf O O Hf O Hf Hf O Hf O Hf Hf Hf O O O O O O O Ba O Nb O O Nb Nb Nb O O Nb O O O O Nb O Ba O O O", "tags": "0110000011001011011111110101001001100110111010111110011011000011000001101222211212122212221112222212212111211111211122111211212112221111222121221111111111111111111111111", "positions_angstrom": [[5.218, 5.362, 8.092], [2.539, 5.883, 11.597], [9.471, 3.311, 9.319], [4.324, 3.213, 6.203], [1.137, 1.319, 6.019], [6.629, 0.207, 6.222], [0.399, 10.289, 8.173], [4.559, 6.758, 7.533], [2.898, 3.504, 10.307], [1.547, 2.409, 14.168], [2.836, 3.386, 5.561], [2.194, 7.564, 6.749], [8.937, 8.568, 9.707], [7.838, 1.337, 8.339], [2.662, 2.508, 9.138], [9.232, 5.95, 10.239], [4.456, 1.588, 6.332], [7.1, 7.7, 17.506], [6.465, 1.215, 14.516], [0.026, 0.102, 11.279], [4.943, 5.51, 9.645], [4.016, 10.161, 9.388], [3.025, 1.001, 9.326], [6.498, 3.197, 11.934], [0.028, 6.51, 5.601], [7.436, 10.228, 12.58], [10.154, 7.907, 7.754], [8.436, 7.325, 10.648], [5.563, 3.87, 5.327], [4.366, 4.037, 7.626], [0.658, 2.483, 12.808], [4.326, 9.26, 6.38], [7.028, 4.199, 6.029], [9.874, 4.887, 9.203], [8.693, 8.898, 14.662], [3.38, 8.829, 8.745], [7.637, 2.713, 6.237], [6.916, 6.878, 10.34], [4.335, 9.737, 10.873], [1.472, 2.885, 6.298], [4.956, 7.306, 11.864], [8.509, 7.794, 12.194], [6.11, 0.512, 13.092], [0.607, 7.782, 6.431], [1.815, 4.669, 10.909], [0.201, 0.11, 6.552], [8.611, 9.183, 13.113], [5.831, 4.686, 11.754], [9.374, 0.909, 10.429], [10.004, 9.906, 12.624], [4.526, 10.255, 16.135], [1.792, 2.91, 7.889], [9.182, 0.542, 6.24], [5.645, 6.112, 10.992], [8.49, 2.056, 9.689], [9.522, 5.233, 7.65], [7.36, 2.777, 10.603], [9.027, 4.044, 15.469], [10.381, 8.952, 8.986], [7.81, 1.194, 6.737], [5.103, 0.162, 6.773], [3.623, 8.076, 7.32], [0.964, 5.002, 9.552], [0.706, 9.399, 10.354], [5.194, 0.178, 8.381], [0.514, 9.245, 5.717], [6.644, 5.122, 7.324], [0.252, 3.848, 5.825], [9.777, 5.136, 6.063], [4.286, 8.77, 12.215], [9.603, 2.426, 13.15], [8.309, 4.967, 5.341], [2.546, 2.204, 19.589], [5.518, 8.382, 22.848], [5.519, 5.663, 22.664], [2.021, 6.918, 24.246], [2.02, 5.664, 22.664], [3.778, 4.763, 20.67], [9.064, 5.407, 20.518], [5.516, 1.662, 24.237], [7.433, 9.596, 21.059], [3.766, 0.369, 24.602], [3.517, 9.774, 20.987], [7.267, 9.5, 23.134], [0.268, 4.255, 23.151], [2.015, 3.138, 22.855], [3.829, 8.746, 19.272], [7.265, 2.81, 24.671], [9.015, 1.662, 24.24], [9.018, 3.141, 22.859], [0.122, 1.626, 20.199], [2.354, 6.415, 17.114], [7.335, 4.392, 21.087], [7.267, 8.064, 24.668], [2.011, 0.414, 22.65], [9.022, 5.669, 22.67], [9.015, 0.416, 22.651], [2.02, 8.384, 22.847], [0.541, 7.161, 17.532], [0.266, 2.809, 24.673], [5.516, 0.412, 22.65], [0.5, 6.528, 13.517], [3.768, 4.252, 23.144], [1.916, 0.519, 20.536], [0.298, 4.391, 21.046], [5.77, 5.62, 20.546], [3.769, 8.066, 24.666], [1.776, 5.742, 20.517], [7.354, 2.991, 18.506], [0.462, 2.928, 18.683], [2.432, 7.198, 19.299], [9.273, 1.649, 17.95], [5.519, 6.916, 24.246], [9.096, 4.132, 18.868], [1.179, 4.985, 16.092], [3.534, 4.6, 17.042], [7.265, 0.368, 24.607], [3.771, 5.621, 24.619], [5.495, 9.603, 18.678], [8.913, 9.473, 18.982], [5.094, 2.111, 18.051], [3.769, 9.501, 23.13], [5.182, 7.469, 20.11], [4.046, 7.759, 17.36], [7.269, 5.621, 24.624], [7.081, 10.26, 16.713], [9.019, 8.387, 22.856], [0.291, 9.684, 20.93], [8.906, 0.433, 20.517], [5.518, 3.137, 22.852], [0.276, 5.622, 24.627], [2.015, 1.662, 24.238], [1.739, 4.618, 18.857], [3.81, 3.584, 18.759], [7.002, 8.52, 19.403], [1.506, 2.494, 17.035], [0.27, 9.503, 23.132], [0.263, 0.368, 24.607], [9.021, 6.919, 24.252], [0.346, 8.562, 18.9], [7.268, 4.255, 23.149], [1.991, 9.811, 18.854], [3.766, 2.81, 24.668], [0.273, 8.065, 24.666], [10.495, 6.873, 20.214], [2.387, 7.356, 15.328], [7.575, 6.692, 20.088], [2.851, 8.414, 12.857], [1.955, 10.12, 15.154], [2.919, 4.858, 14.173], [2.238, 6.569, 13.535], [5.637, 1.8, 12.155], [7.134, 2.542, 16.518], [5.388, 1.422, 16.258], [2.31, 3.627, 15.561], [8.945, 0.142, 16.805], [5.814, 7.744, 15.01], [4.017, 2.389, 15.527], [5.69, 8.559, 16.528], [4.959, 9.865, 13.233], [0.923, 3.828, 11.946], [10.485, 9.604, 16.987], [1.098, 1.226, 11.799], [8.332, 2.665, 14.662], [7.27, 3.482, 13.311], [9.22, 6.631, 15.655], [5.79, 4.366, 18.954], [9.35, 1.084, 15.288], [7.518, 1.7, 19.92]]}, "structure_after_r2SCAN": {"cell_angstrom": [10.5, 10.5, 30.0], "elements": "Si O O Si O O O O O O O O O O Si O O O O Si O Si O Si O O O Si O O Si O Si Si O O O O O Si O O Si Si Si Si Si O O O O O O Si Si O O O Si Si Si Si O O O O O O Si Si O O O O O Hf O O Hf Hf O O O Hf Hf O Hf O Hf O O Hf O O O O O O O O O O Hf Hf O Hf O Hf Hf Hf O O Hf O O O O O O O O Hf O O O O O O Hf O O Hf O Hf Hf O Hf O Hf Hf Hf O O O O O O O Ba O Nb O O Nb Nb Nb O O Nb O O O O Nb O Ba O O O", "tags": "0110000011001011011111110101001001100110111010111110011011000011000001101222211212122212221112222212212111211111211122111211212112221111222121221111111111111111111111111", "positions_angstrom": [[5.218, 5.362, 8.092], [2.724, 5.844, 11.48], [9.594, 3.249, 9.262], [4.324, 3.213, 6.203], [1.137, 1.319, 6.019], [6.629, 0.207, 6.222], [0.399, 10.289, 8.173], [4.559, 6.758, 7.533], [2.964, 3.458, 10.256], [1.798, 2.231, 13.932], [2.836, 3.386, 5.561], [2.194, 7.564, 6.749], [8.976, 8.508, 9.737], [7.838, 1.337, 8.339], [2.569, 2.419, 9.172], [9.34, 5.878, 10.248], [4.456, 1.588, 6.332], [7.478, 7.368, 17.237], [6.747, 1.035, 14.402], [0.104, 0.092, 11.199], [5.044, 5.501, 9.651], [4.035, 10.138, 9.394], [2.998, 0.929, 9.304], [6.635, 3.136, 11.946], [0.028, 6.51, 5.601], [7.574, 10.054, 12.451], [10.154, 7.907, 7.754], [8.556, 7.243, 10.69], [5.563, 3.87, 5.327], [4.366, 4.037, 7.626], [0.808, 2.436, 12.67], [4.326, 9.26, 6.38], [7.028, 4.199, 6.029], [9.959, 4.843, 9.178], [8.907, 8.89, 14.634], [3.38, 8.829, 8.745], [7.637, 2.713, 6.237], [7.037, 6.794, 10.44], [4.399, 9.681, 10.856], [1.472, 2.885, 6.298], [5.041, 7.239, 11.866], [8.751, 7.695, 12.23], [6.293, 0.396, 12.992], [0.607, 7.782, 6.431], [1.921, 4.66, 10.838], [0.201, 0.11, 6.552], [8.795, 9.126, 13.07], [5.904, 4.595, 11.766], [9.401, 0.834, 10.36], [10.143, 9.917, 12.572], [4.819, 9.894, 16.03], [1.792, 2.91, 7.889], [9.182, 0.542, 6.24], [5.737, 6.033, 11.026], [8.563, 2.035, 9.658], [9.522, 5.233, 7.65], [7.49, 2.803, 10.587], [9.224, 3.883, 15.445], [10.381, 8.952, 8.986], [7.81, 1.194, 6.737], [5.103, 0.162, 6.773], [3.623, 8.076, 7.32], [1.056, 4.997, 9.482], [0.764, 9.354, 10.312], [5.194, 0.178, 8.381], [0.514, 9.245, 5.717], [6.644, 5.122, 7.324], [0.252, 3.848, 5.825], [9.777, 5.136, 6.063], [4.384, 8.708, 12.198], [9.768, 2.337, 13.053], [8.309, 4.967, 5.341], [2.855, 1.723, 19.351], [5.872, 7.867, 22.63], [5.873, 5.148, 22.445], [2.375, 6.403, 24.027], [2.374, 5.149, 22.445], [4.12, 4.269, 20.466], [9.43, 4.963, 20.324], [5.87, 1.147, 24.018], [7.792, 9.089, 20.847], [4.12, -0.146, 24.383], [3.856, 9.278, 20.773], [7.621, 8.985, 22.915], [0.622, 3.74, 22.933], [2.369, 2.622, 22.636], [4.179, 8.266, 19.071], [7.619, 2.295, 24.453], [9.369, 1.148, 24.021], [9.372, 2.626, 22.64], [0.467, 1.13, 20.009], [2.667, 6.027, 16.979], [7.698, 3.9, 20.844], [7.621, 7.549, 24.449], [2.365, -0.101, 22.432], [9.376, 5.154, 22.451], [9.369, -0.1, 22.432], [2.374, 7.87, 22.629], [0.833, 6.732, 17.402], [0.62, 2.294, 24.454], [5.87, -0.103, 22.431], [0.724, 6.345, 13.424], [4.122, 3.737, 22.925], [2.258, 0.035, 20.323], [0.648, 3.908, 20.834], [6.122, 5.142, 20.335], [4.124, 7.551, 24.448], [2.114, 5.266, 20.321], [7.729, 2.59, 18.434], [0.793, 2.452, 18.491], [2.836, 6.676, 19.079], [9.578, 1.178, 17.797], [5.873, 6.401, 24.028], [9.477, 3.669, 18.697], [1.476, 4.625, 15.959], [3.856, 4.226, 16.863], [7.619, -0.147, 24.388], [4.125, 5.106, 24.4], [5.838, 9.146, 18.507], [9.225, 9.021, 18.767], [5.366, 1.651, 17.942], [4.123, 8.986, 22.911], [5.537, 6.989, 19.898], [4.418, 7.328, 17.14], [7.623, 5.106, 24.405], [7.318, 9.988, 16.556], [9.373, 7.872, 22.637], [0.642, 9.189, 20.708], [9.235, -0.033, 20.303], [5.872, 2.622, 22.634], [0.63, 5.107, 24.408], [2.369, 1.147, 24.02], [2.07, 4.142, 18.668], [4.107, 3.158, 18.58], [7.341, 8.041, 19.197], [1.793, 2.099, 16.781], [0.624, 8.988, 22.913], [0.617, -0.147, 24.388], [9.375, 6.404, 24.034], [0.629, 8.155, 18.716], [7.622, 3.74, 22.93], [2.328, 9.333, 18.629], [4.12, 2.295, 24.449], [0.627, 7.55, 24.447], [10.867, 6.419, 20.039], [2.611, 7.104, 15.258], [7.923, 6.186, 19.8], [2.97, 8.344, 12.861], [2.308, 10.047, 15.195], [3.169, 4.664, 14.023], [2.459, 6.417, 13.471], [5.816, 1.702, 12.097], [7.412, 2.234, 16.443], [5.688, 1.06, 16.168], [2.638, 3.336, 15.372], [9.214, -0.237, 16.514], [6.153, 7.562, 14.736], [4.267, 1.985, 15.397], [6.006, 8.219, 16.336], [5.105, 9.798, 13.177], [1.015, 3.838, 11.88], [10.75, 9.213, 16.752], [1.187, 1.259, 11.539], [8.539, 2.513, 14.62], [7.431, 3.395, 13.308], [9.537, 6.453, 15.48], [6.108, 3.927, 18.736], [9.627, 0.94, 15.16], [7.841, 1.242, 19.799]]}, "run_times": ["melt and quench of 2 cells with the learned potential PET-MAD, 64 runs (169 atoms): 2,236 to 5,344 s each on 4 vCPUs (AMD EPYC, Intel Xeon).", "r²SCAN relaxation, 127 runs (169 atoms): 127 to 1,087 s each on 16 vCPUs (AMD EPYC, Intel Xeon).", "HSE06 single point, 4 runs (169 atoms): 777 to 958 s each on 16 vCPUs (Intel Xeon)."]}